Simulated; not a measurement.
{"film": "amorphous Si₃N₄", "guest": "Sb", "charge": "0", "method": "Plane-wave PAW DFT in our DFT code, at Γ, in fixed periodic cells with one added atom of the guest. Many starts were proposed by a learned potential, and r²SCAN found every structure here, with a cutoff of 330 eV, coarse grids and a held total spin. Energies are single points at those structures, with a free spin and the program's search for lower electronic states, in r²SCAN, r²SCAN+rVV10 and PBEsol at 570 eV, and in HSE06 and DD-PBE0 at 510 eV. (The cutoffs are smooth, and the program's warnings quote their upper ends, 10% higher.) Another method may prefer another site, spin or path than r²SCAN's. DD-PBE0 is PBE0 with 1/ε∞ of exact exchange, here 0.24. A full shell with a wide gap was tested for a magnetic state only in r²SCAN. There is no spin–orbit coupling, and no thermal or zero-point term. A cell's highest filled and lowest empty Kohn–Sham levels are given where they lie at the guest, shifted for its images, which can put them outside the gap.", "cells": "The film is modelled by 6 periodic cells, with no surface, which were chosen from 32 for a low energy, a wide gap and few dangling bonds. First learned NEP potentials quenched them from the melt at a median rate of about 20 K/ps and a chosen density, with springs against gas molecules, and the learned PET-MAD-S 1.6 annealed those. r²SCAN, in an earlier build of our DFT code, then aged each by keeping whichever of over 100 local disturbances lowered it, and r²SCAN+rVV10 relaxed it to zero stress. This record uses 4 of them.", "check_against_measurements": "This film and charge haven't been checked. In the method's main check, which it missed, singly charged ions' barriers in SiO₂ and As₂Se₃ were about a quarter too low. Six looser comparisons were from 56% too low to 31% too high, and four disputed or doubtful measurements were missed by factors of 2 to 9.", "known_errors": "Cells' barriers scatter by a median 21% of their mean. A missed chain leaves a barrier too high, and a missed site too low. Searched twice as hard from another seed, 11 barriers under 2.8 eV moved by a mean of 7% (37% at worst). Higher ones are usually too high: 11 moved by a mean of 12% (39% at worst), mostly downwards. The RPA, at r²SCAN's structures, differed from 113 full shells' barriers by a mean of 4%, and VASP's r²SCAN from 14 barriers by 1%. In cells four times as large, 9 barriers at charge +1 moved by a mean of 1.4%, and 3 other saddles weren't found again. Real films have rarer and deeper traps, and other defects, than a few small cells do.", "film_alone": {"atoms_in_a_cell": {"N": 64, "Si": 48}, "density_g_per_cm3": 3.08, "r²SCAN_permittivity_at_Γ_as_a_median_of_three_cells": {"static": 8.44, "optical": 4.11}, "gap_at_Γ_eV": {"r²SCAN": 3.44, "r²SCAN+rVV10": 3.4, "PBEsol": 2.91, "HSE06": 4.31, "DD-PBE0": 4.98}, "flaws_summed_over_these_cells": {"N with 4 bonds": 14, "N with 2 bonds": 8, "Si with 5 bonds": 6}}, "definitions": "A cell's barrier is the highest top on the lowest chain of hops found that takes the guest from its lowest site to a site at least 10 Å away, and counts from the lowest site. The search, in r²SCAN, pulled the guest from the low sites in many directions, ran elastic bands between some of them, converged the saddles that mattered, and relaxed to both sides of each. The other methods were run only at the first site and r²SCAN's one or two highest tops, so they can miss their own highest. It's that atom's own barrier, with no field and no other defect. The charge is the whole cell's, and the barrier has no correction for its images. The film's strain energy is that of its atoms as they stand, with the guest taken away, over the untouched film. Its lasting change compares the last site with the first, each emptied and relaxed. Two of the film's atoms count as bonded up to 0.33 Å over their covalent radii's sum, unless both are Si, Ge, B or P and they share two or more N, O or C neighbours. A bond is listed as broken or made only if their distance also changes by over 0.5 Å, and a metal's contacts with metals, Si or Ge aren't listed.", "this_charge's_mean_energy_over_the_stablest_at_mid-gap_eV": {"r²SCAN": 0.0, "HSE06": 0.13}, "mean_barrier_eV": {"r²SCAN": 5.7, "r²SCAN+rVV10": 5.71, "PBEsol": 5.27, "HSE06": 5.64, "DD-PBE0": 5.65}, "methods_spread_percent_of_r²SCAN's": 8, "methods_agree_on_the_cells'_order": true, "rates": {"about": "log₁₀ of the rate a second of such a move, from each method's mean barrier, with an assumed prefactor of 10¹³ a second, no field, and the film and the charge unchanged. An error of 0.2 eV is 1.5 powers of ten at 400 °C.", "100 °C": {"r²SCAN": -64.0, "r²SCAN+rVV10": -64.1, "PBEsol": -58.2, "HSE06": -63.2, "DD-PBE0": -63.3, "r²SCAN's_slowest_and_fastest_cells": [-86.4, -43.8]}, "400 °C": {"r²SCAN": -29.7, "r²SCAN+rVV10": -29.7, "PBEsol": -26.5, "HSE06": -29.2, "DD-PBE0": -29.3, "r²SCAN's_slowest_and_fastest_cells": [-42.1, -18.5]}}, "by_cell": {"cell 1": {"search": "4 paths that a learned potential proposed, 916 pulls (256 of them drawing together atoms of the film that had lost a bond) and 21 bands met 199 sites and 63 converged saddles, in 25,497 force calls, of which the last 7,921 gained little or nothing.", "barrier_eV": {"r²SCAN": 4.21, "r²SCAN+rVV10": 4.23, "PBEsol": 3.67, "HSE06": 4.06, "DD-PBE0": 4.08}, "r²SCAN": {"lowest_site": {"film's_bonds_changed": {"broken": {"Si–N": 5}, "made": {"Si–N": 8}}, "neighbours_Å": "N 2.15, N 2.45, N 2.70, Si 2.71", "guest's_Bader_charge_e": 0.89, "cell's_moment_μB": 1.0, "film's_strain_energy_eV": 2.57, "atoms_within_3.6_Å_of_the_guest_xyz": "N 1.22 1.69 -0.52; N 1.78 -1.05 1.32; N -0.66 0.99 -2.42; Si 1.79 -2.02 -0.24; Si 1.11 1.04 -2.40; N -2.01 -2.02 -0.33; N -1.88 2.36 -0.54; Si -0.90 -2.97 0.73; N 0.17 2.42 2.06; N -0.59 -2.22 2.25; Si 0.77 3.08 0.58; Si 0.87 -1.44 2.76; N 0.57 -3.31 -0.04; N 0.45 0.10 3.37; N 0.93 -0.57 -3.23; Si 2.99 1.52 -0.83; N 2.83 0.50 -2.16"}, "highest_top": {"distance_from_the_lowest_site_Å": 10.0, "film's_bonds_changed_since_then": {"broken": {"Si–N": 1}, "made": {"Si–N": 1}}, "neighbours_Å": "N 2.28, N 2.32, N 2.33, Si 2.56, N 2.56, Si 2.68", "guest's_Bader_charge_e": 1.12, "cell's_moment_μB": 1.0, "guest's_Hirshfeld_moment_μB": 0.43, "lowest_empty_level": {"over_the_film's_valence_edge_eV": 1.65, "share_on_the_guest": 0.37}, "film's_strain_energy_eV": 4.56, "atoms_within_3.6_Å_of_the_guest_xyz": "N -1.29 1.82 -0.48; N -2.25 -0.40 0.40; N 2.25 0.36 -0.46; Si -1.91 1.33 1.07; N 1.25 -2.06 0.86; Si -0.77 0.68 -2.47; N 0.80 -0.09 -2.73; N -1.65 -0.91 -2.17; N -0.60 1.80 2.23; Si 2.66 -1.22 0.30; N -1.00 -1.41 2.42; Si 0.65 -1.62 2.55; Si 2.21 0.80 -2.15; Si -2.98 -0.75 -1.15; Si 0.31 -3.28 -0.08; Si 3.02 1.09 0.91; Si -2.61 -1.06 1.93; N 0.91 -0.17 3.34; Si -0.85 0.42 3.36"}, "hops": [{"top_eV": 1.09, "top_is": "the highest point of a pull or a band, as no saddle converged", "neighbours_at_the_top_Å": "N 2.18, N 2.35", "next_site_eV": 0.32, "neighbours_there_Å": "N 2.17, N 2.38, N 2.64", "guest_moves_Å": 1.5, "film's_largest_move_Å": 0.3, "lesser_sites_passed": 1}, {"top_eV": 2.7, "neighbours_at_the_top_Å": "N 2.12, N 2.21, N 2.33", "next_site_eV": 0.83, "neighbours_there_Å": "N 2.01, N 2.11, Si 2.48", "guest_moves_Å": 4.9, "film's_largest_move_Å": 0.6, "lesser_sites_passed": 3}, {"top_eV": 3.71, "top_is": "the highest point of a pull or a band, as no saddle converged", "neighbours_at_the_top_Å": "N 2.21, N 2.23, N 2.51, Si 3.02", "next_site_eV": 3.03, "neighbours_there_Å": "N 2.25, N 2.47, N 2.50, N 2.54", "guest_moves_Å": 3.8, "film's_largest_move_Å": 0.6, "lesser_sites_passed": 1}, {"top_eV": 4.21, "neighbours_at_the_top_Å": "N 2.28, N 2.32, N 2.33, Si 2.56, N 2.56, Si 2.68", "next_site_eV": 1.82, "neighbours_there_Å": "N 2.12, N 2.24, N 2.38, Si 2.44, N 2.62", "guest_moves_Å": 4.3, "film's_largest_move_Å": 0.6, "lesser_sites_passed": 2}], "film's_bonds_changed_at_the_end": {"broken": {"Si–N": 2}}, "lasting_change_in_the_film_eV": 0.0}}, "cell 2": {"search": "19 paths that a learned potential proposed, 893 pulls (360 of them drawing together atoms of the film that had lost a bond) and 28 bands met 306 sites and 94 converged saddles, in 32,211 force calls, of which the last 7,480 gained little or nothing. It had gone on from a lower site that was found after it first ended.", "barrier_eV": {"r²SCAN": 4.9, "r²SCAN+rVV10": 4.9, "PBEsol": 4.53, "HSE06": 4.93, "DD-PBE0": 4.94}, "r²SCAN": {"lowest_site": {"film's_bonds_changed": {"broken": {"Si–N": 6}, "made": {"Si–N": 4, "Si–Si": 1}}, "neighbours_Å": "N 2.12, N 2.19, N 2.51", "cell's_moment_μB": 1.0, "guest's_Hirshfeld_moment_μB": 0.54, "highest_filled_level": {"over_the_film's_valence_edge_eV": 1.82, "share_on_the_guest": 0.46}, "lowest_empty_level": {"over_the_film's_valence_edge_eV": 3.0, "share_on_the_guest": 0.45}, "film's_strain_energy_eV": 5.64, "atoms_within_3.6_Å_of_the_guest_xyz": "N -0.86 1.39 1.36; N -1.77 -0.98 0.84; N 1.02 -2.14 -0.81; Si -2.36 0.60 1.26; N 1.33 0.16 -2.48; N 2.42 1.47 -0.19; Si 2.00 -1.37 -1.89; N -0.54 2.74 -1.49; N 0.48 -1.90 2.51; Si -0.21 -3.22 -0.41; Si -0.96 -2.74 1.69; Si 2.34 1.48 -1.97; N -3.14 1.37 -0.10; N -1.74 -2.72 -1.15; Si -2.25 2.35 -1.29; N -1.50 -0.71 -3.10; Si -2.80 -2.17 0.04; Si 3.54 0.06 0.19; Si -0.58 2.83 2.14"}, "highest_top": {"distance_from_the_lowest_site_Å": 3.4, "film's_bonds_changed_since_then": {"broken": {"Si–N": 4, "Si–Si": 1}, "made": {"Si–N": 5}}, "neighbours_Å": "N 2.21, Si 2.36, N 2.41, N 2.49, N 2.61, Si 2.74, Si 2.78", "guest's_Bader_charge_e": 0.63, "cell's_moment_μB": 1.0, "guest's_Hirshfeld_moment_μB": 0.03, "lowest_empty_level": {"over_the_film's_valence_edge_eV": 2.77, "share_on_the_guest": 0.16}, "film's_strain_energy_eV": 5.14, "atoms_within_3.6_Å_of_the_guest_xyz": "N -0.35 -1.66 1.41; Si -1.37 -1.23 -1.48; N 2.15 -1.09 0.05; N -2.47 -0.32 -0.08; N 1.17 1.76 -1.54; Si 1.20 -2.26 0.96; Si 2.41 1.04 0.77; N 1.19 2.27 0.98; N -1.49 2.24 -0.62; Si 0.28 2.73 -0.44; N -1.77 0.18 -2.37; Si -0.63 -0.54 2.85; Si -2.58 1.01 -1.14; N 0.02 -2.07 -2.29; N -2.10 0.59 2.51; Si -3.23 -0.35 1.44"}, "hops": [{"top_eV": 4.63, "neighbours_at_the_top_Å": "N 2.06, Si 2.32, N 2.35, N 2.53", "next_site_eV": 1.07, "neighbours_there_Å": "N 2.11, N 2.48, Si 2.60, Si 2.60, N 2.69", "guest_moves_Å": 3.1, "film's_largest_move_Å": 2.4, "lesser_sites_passed": 5}, {"top_eV": 4.9, "neighbours_at_the_top_Å": "N 2.21, Si 2.36, N 2.41, N 2.49, N 2.61, Si 2.74, Si 2.78", "next_site_eV": 0.65, "neighbours_there_Å": "N 1.99, Si 2.44, Si 2.46, N 2.51", "guest_moves_Å": 5.8, "film's_largest_move_Å": 1.4, "lesser_sites_passed": 8}, {"top_eV": 3.83, "neighbours_at_the_top_Å": "N 2.09, Si 2.38, N 2.53, N 2.59", "next_site_eV": 1.23, "neighbours_there_Å": "N 2.04, N 2.09, Si 2.49, N 2.55", "guest_moves_Å": 2.6, "film's_largest_move_Å": 1.2, "lesser_sites_passed": 2}, {"top_eV": 3.95, "neighbours_at_the_top_Å": "N 2.26, N 2.27, Si 2.35, N 2.50, Si 2.76, Si 3.00", "next_site_eV": 1.53, "neighbours_there_Å": "N 2.01, N 2.18, Si 2.48, Si 2.51, N 2.66", "guest_moves_Å": 3.1, "film's_largest_move_Å": 1.1, "lesser_sites_passed": 4}, {"top_eV": 4.08, "top_is": "the highest point of a pull or a band, as no saddle converged", "neighbours_at_the_top_Å": "N 2.00, N 2.40, N 2.45, Si 2.56, Si 2.75, Si 2.78, Si 2.93", "next_site_eV": 0.91, "neighbours_there_Å": "N 2.02, N 2.19, Si 2.48, Si 2.57, N 2.58, N 2.65", "guest_moves_Å": 0.8, "film's_largest_move_Å": 1.8}, {"top_eV": 4.82, "neighbours_at_the_top_Å": "N 1.97, Si 2.37, Si 2.44, N 2.65", "next_site_eV": 4.2, "neighbours_there_Å": "N 2.08, Si 2.42, N 2.45, Si 2.49, N 2.54, Si 2.80", "guest_moves_Å": 2.7, "film's_largest_move_Å": 1.1, "lesser_sites_passed": 1}], "film's_bonds_changed_at_the_end": {"broken": {"Si–N": 7, "Si–Si": 1}, "made": {"Si–N": 8}}, "lasting_change_in_the_film_eV": -3.7}}, "cell 3": {"search": "8 paths that a learned potential proposed, 317 pulls (67 of them drawing together atoms of the film that had lost a bond) and 14 bands met 116 sites and 32 converged saddles, in 12,535 force calls, of which the last 7,367 gained little or nothing.", "barrier_eV": {"r²SCAN+rVV10": 7.42, "PBEsol": 7.2, "HSE06": 7.26, "DD-PBE0": 7.27}, "r²SCAN": {"lowest_site": {"film's_bonds_changed": {"broken": {"Si–N": 1}, "made": {"Si–Si": 1}}, "neighbours_Å": "N 2.19, N 2.24, N 2.55", "guest's_Bader_charge_e": 1.16, "cell's_moment_μB": 1.0, "guest's_Hirshfeld_moment_μB": 0.48, "lowest_empty_level": {"over_the_film's_valence_edge_eV": 2.21, "share_on_the_guest": 0.42}, "film's_strain_energy_eV": 4.43, "atoms_within_3.6_Å_of_the_guest_xyz": "N -1.89 -1.11 -0.03; N -0.36 -0.37 -2.18; N -0.49 -0.18 2.50; N 1.82 -1.35 1.49; Si 0.50 -1.62 2.43; N -0.80 1.98 -2.11; Si -1.40 -2.70 -0.10; Si 0.66 1.14 -2.84; Si -1.74 0.61 -2.58; Si -3.17 0.01 -0.14; Si 0.17 -2.00 -2.48; N -2.78 0.98 1.26; N 2.08 1.54 -1.96; Si 0.49 1.35 2.99; N -0.34 -3.04 1.46; N 1.76 -2.16 -1.99; Si -2.28 0.07 2.64; N 1.08 3.37 0.31"}, "highest_top": {"distance_from_the_lowest_site_Å": 5.0, "film's_bonds_changed_since_then": {"broken": {"Si–N": 4, "Si–Si": 1}, "made": {"Si–N": 3}}, "neighbours_Å": "N 2.02, N 2.08, Si 2.51, Si 2.52, Si 3.06", "guest's_Bader_charge_e": 0.73, "cell's_moment_μB": 1.0, "guest's_Hirshfeld_moment_μB": 0.35, "highest_filled_level": {"over_the_film's_valence_edge_eV": 1.78, "share_on_the_guest": 0.3}, "lowest_empty_level": {"over_the_film's_valence_edge_eV": 2.76, "share_on_the_guest": 0.24}, "film's_strain_energy_eV": 9.79, "atoms_within_3.6_Å_of_the_guest_xyz": "N -0.20 1.93 0.56; N 1.87 -0.56 -0.73; Si -2.41 -0.69 0.15; Si 1.46 -0.31 2.04; Si -1.80 2.14 0.11; Si 2.04 0.58 -1.86; N 0.09 -1.14 2.67; Si 2.15 -1.97 -0.02; Si 0.83 2.76 -0.55; N 0.78 -2.87 0.54; N -2.82 0.90 0.75; Si -0.43 -2.51 1.69; N 1.15 1.97 -2.06; N -1.88 1.85 -1.59; N -2.03 -2.19 0.96; N -0.84 -2.72 -1.96; N 2.78 -1.56 1.56; N -1.10 -0.43 -3.36"}, "hops": [{"top_eV": 0.92, "neighbours_at_the_top_Å": "N 2.30, N 2.33, Si 2.52", "next_site_eV": 0.36, "neighbours_there_Å": "N 2.19, N 2.25, N 2.54", "guest_moves_Å": 0.2, "film's_largest_move_Å": 1.3, "lesser_sites_passed": 3}, {"top_eV": 7.13, "neighbours_at_the_top_Å": "N 1.90, Si 2.38, N 2.47, N 2.67, Si 2.75, Si 2.78", "next_site_eV": 5.67, "neighbours_there_Å": "N 2.00, N 2.47, Si 2.54, Si 2.55, Si 2.59, N 2.69", "guest_moves_Å": 4.9, "film's_largest_move_Å": 1.8, "lesser_sites_passed": 5}, {"neighbours_at_the_top_Å": "N 2.02, N 2.08, Si 2.51, Si 2.52, Si 3.06", "next_site_eV": 2.86, "neighbours_there_Å": "N 2.26, N 2.50, N 2.59, Si 2.60, Si 2.66, Si 2.85", "guest_moves_Å": 1.4, "film's_largest_move_Å": 1.9, "lesser_sites_passed": 1}, {"top_eV": 7.25, "neighbours_at_the_top_Å": "N 2.05, Si 2.38, N 2.41, N 2.49, N 2.50, N 2.63", "next_site_eV": 4.51, "neighbours_there_Å": "N 2.00, N 2.10, N 2.60, N 2.62, N 2.68, Si 2.79, Si 2.80", "guest_moves_Å": 3.1, "film's_largest_move_Å": 1.4, "lesser_sites_passed": 1}, {"top_eV": 5.17, "neighbours_at_the_top_Å": "N 2.06, N 2.10, Si 2.51, Si 2.62, N 2.63, Si 2.71", "next_site_eV": 3.24, "neighbours_there_Å": "N 2.11, N 2.38, Si 2.44, Si 2.68, N 2.68, Si 2.78", "guest_moves_Å": 0.6, "film's_largest_move_Å": 1.4, "lesser_sites_passed": 1}, {"top_eV": 6.71, "neighbours_at_the_top_Å": "N 2.11, N 2.26, N 2.30, Si 2.53, N 2.67, Si 2.79", "next_site_eV": 5.97, "neighbours_there_Å": "N 2.02, N 2.23, Si 2.53, N 2.59, Si 2.69", "guest_moves_Å": 3.5, "film's_largest_move_Å": 1.6, "lesser_sites_passed": 3}], "film's_bonds_changed_at_the_end": {"broken": {"Si–N": 2, "Si–Si": 1}, "made": {"Si–N": 1}}, "lasting_change_in_the_film_eV": 2.38}}, "cell 4": {"search": "5 paths that a learned potential proposed, 315 pulls (101 of them drawing together atoms of the film that had lost a bond) and 11 bands met 120 sites and 22 converged saddles, in 11,368 force calls, of which the last 7,739 gained little or nothing.", "barrier_eV": {"r²SCAN": 6.32, "r²SCAN+rVV10": 6.28, "PBEsol": 5.66, "HSE06": 6.32, "DD-PBE0": 6.32}, "r²SCAN": {"lowest_site": {"film's_bonds_changed": {"broken": {"Si–N": 2}, "made": {"Si–N": 2}}, "neighbours_Å": "N 2.13, Si 2.46, Si 2.98", "guest's_Bader_charge_e": 0.46, "cell's_moment_μB": 1.0, "guest's_Hirshfeld_moment_μB": 0.56, "highest_filled_level": {"over_the_film's_valence_edge_eV": 1.43, "share_on_the_guest": 0.49}, "lowest_empty_level": {"over_the_film's_valence_edge_eV": 2.66, "share_on_the_guest": 0.49}, "film's_strain_energy_eV": 2.68, "atoms_within_3.6_Å_of_the_guest_xyz": "N 0.53 -0.78 1.91; Si -1.79 1.63 0.45; N 1.48 -2.25 -0.28; N 0.63 1.91 -1.85; Si 0.81 -2.35 1.26; N 2.13 1.89 0.52; Si 1.51 0.52 -2.52; Si 0.75 -2.45 -1.83; N -1.08 2.29 1.87; N 0.86 -1.10 -2.89; Si 1.36 2.97 -0.61; N -0.90 -2.73 -1.74; N -1.84 2.75 -0.83; N -3.31 0.83 0.62; Si -0.95 2.47 -2.31; N -0.63 -3.30 1.11; Si 1.26 -0.13 3.31"}, "highest_top": {"distance_from_the_lowest_site_Å": 8.7, "film's_bonds_changed_since_then": {"broken": {"Si–N": 2}, "made": {"Si–N": 2}}, "neighbours_Å": "N 2.03, N 2.10, Si 2.44, N 2.70, Si 2.82", "guest's_Bader_charge_e": 0.78, "cell's_moment_μB": 1.0, "guest's_Hirshfeld_moment_μB": 0.29, "highest_filled_level": {"over_the_film's_valence_edge_eV": 1.37, "share_on_the_guest": 0.24}, "lowest_empty_level": {"over_the_film's_valence_edge_eV": 2.12, "share_on_the_guest": 0.27}, "film's_strain_energy_eV": 6.95, "atoms_within_3.6_Å_of_the_guest_xyz": "N 0.95 0.49 1.72; N -0.46 -0.94 -1.83; Si 1.75 -0.46 -1.65; Si 0.17 2.07 1.45; N -1.50 1.77 1.37; Si -0.01 -2.41 -1.24; N 1.66 -2.05 -0.87; Si -2.06 1.90 -0.37; N 0.48 2.88 -0.01; N -2.70 0.46 -1.15; N -0.96 -2.86 0.07; Si -1.78 -0.24 -2.49; Si -1.40 -2.31 1.67; Si -2.18 0.65 2.46; Si 2.31 1.40 2.15; N -2.52 -1.09 2.18; Si 0.10 3.10 -1.74"}, "hops": [{"top_eV": 2.4, "top_is": "the highest point of a pull or a band, as no saddle converged", "neighbours_at_the_top_Å": "N 2.29, N 2.49, N 2.63, N 2.70", "next_site_eV": 1.57, "neighbours_there_Å": "N 2.26, N 2.32, Si 2.89", "guest_moves_Å": 3.5, "film's_largest_move_Å": 0.5, "lesser_sites_passed": 2}, {"top_eV": 3.85, "top_is": "the highest point of a pull or a band, as no saddle converged", "neighbours_at_the_top_Å": "N 2.16, N 2.43, N 2.57, Si 2.63", "next_site_eV": 2.1, "neighbours_there_Å": "N 2.26, N 2.35, Si 2.55, N 2.65", "guest_moves_Å": 1.8, "film's_largest_move_Å": 1.1, "lesser_sites_passed": 2}, {"top_eV": 3.86, "top_is": "the highest point of a pull or a band, as no saddle converged", "neighbours_at_the_top_Å": "N 2.03, Si 2.48, Si 2.81, Si 3.09", "next_site_eV": 1.81, "neighbours_there_Å": "N 2.32, Si 2.85", "guest_moves_Å": 1.6, "film's_largest_move_Å": 0.5}, {"top_eV": 5.28, "neighbours_at_the_top_Å": "N 2.27, N 2.30, Si 2.31, N 2.50, Si 2.59, N 2.62", "next_site_eV": 1.57, "neighbours_there_Å": "N 2.15, N 2.48, Si 2.57", "guest_moves_Å": 4.0, "film's_largest_move_Å": 1.2}, {"top_eV": 2.66, "neighbours_at_the_top_Å": "N 2.31, N 2.33", "next_site_eV": 1.44, "neighbours_there_Å": "N 2.24, N 2.30, Si 2.52", "guest_moves_Å": 1.2, "film's_largest_move_Å": 1.4, "lesser_sites_passed": 1}, {"top_eV": 6.32, "neighbours_at_the_top_Å": "N 2.03, N 2.10, Si 2.44, N 2.70, Si 2.82", "next_site_eV": 5.24, "neighbours_there_Å": "N 1.94, N 2.62, Si 2.65, Si 2.65, Si 2.82", "guest_moves_Å": 4.2, "film's_largest_move_Å": 1.4, "lesser_sites_passed": 2}], "film's_bonds_changed_at_the_end": {"broken": {"Si–N": 2}, "made": {"Si–N": 2}}, "lasting_change_in_the_film_eV": -0.13}}}, "doubts": ["Some of these results are doubtful; see the notes after them."], "notes_on_the_results": {"doubts": ["At the lowest site in cell 1, in r²SCAN, r²SCAN+rVV10, PBEsol, HSE06 and DD-PBE0, much of the spin lies in the film, away from the guest.", "At the lowest site in cell 1, the guest binds to or undoes a flaw of the cell's own (N with 2 bonds, N with 4 bonds), which may hold some of the charge, and may be rarer in a real film.", "At the highest top in cell 2, in r²SCAN, r²SCAN+rVV10, PBEsol and HSE06, an electron lies in the film, away from the guest.", "At the highest top in cell 2, in DD-PBE0, much of the spin lies in the film, away from the guest.", "At the highest top in cell 2, the program questions the state or energy in r²SCAN, r²SCAN+rVV10 and PBEsol (unconfirmed_state).", "At the lowest site in cell 2, the guest binds to or undoes a flaw of the cell's own (N with 4 bonds, Si with 5 bonds), which may hold some of the charge, and may be rarer in a real film.", "At the lowest site in cell 3, the guest binds to or undoes a flaw of the cell's own (N with 2 bonds, N with 4 bonds), which may hold some of the charge, and may be rarer in a real film.", "In cell 3 the guest leaves the film damaged, so a lower way probably exists, which may be a collective one.", "At the lowest site in cell 4, the guest binds to or undoes a flaw of the cell's own (N with 2 bonds, N with 4 bonds, Si with 5 bonds), which may hold some of the charge, and may be rarer in a real film."]}, "run_times": ["further relaxations at one charge, in r²SCAN at the searches' cutoff, in our DFT code (113 atoms): 85 s on one H100.", "a stretch of the search for hops, in r²SCAN at the searches' cutoff, in our DFT code, 8 runs (113 atoms): 550 to 1,468 s each on one H200.", "searches for saddles and their ends with a learned potential, and not DFT, 10 runs (113 atoms): 133 to 475 s each on one shared H100.", "saddles from proposed paths, in r²SCAN at the searches' cutoff, in our DFT code, 3 runs (113 atoms): 101 to 319 s each on one H200.", "bands that could complete a lower chain, in r²SCAN at the searches' cutoff, in our DFT code, 5 runs (113 atoms): 67 to 155 s each on one H100.", "a stretch of the search for hops, in r²SCAN at the searches' cutoff, in our DFT code, 4 runs (113 atoms): 622 to 2,431 s each on one H100.", "single points in r²SCAN, with the search for lower states, in our DFT code, 15 runs (112 to 113 atoms): 35 to 1,069 s each on 8 vCPUs (AMD EPYC, AMD EPYC 9755, Intel Xeon, Intel Xeon 6975P-C, Intel Xeon Platinum 8259CL).", "single points in r²SCAN, then r²SCAN+rVV10, then PBEsol, with the search for lower states, in our DFT code, 10 runs (113 atoms): 149 to 340 s each on 8 vCPUs (AMD EPYC, AMD EPYC 9755).", "single points in HSE06, then DD-PBE0, with the search for lower states, in our DFT code, 5 runs (113 atoms): 21 to 42 s each on one H100.", "relaxations of the film with the guest taken out, in r²SCAN at the searches' cutoff, in our DFT code, 5 runs (112 atoms): 215 to 404 s each on 4 vCPUs (AMD EPYC, AMD EPYC 9755).", "further relaxations at one charge, in r²SCAN at the searches' cutoff, in our DFT code, 3 runs (113 atoms): 70 to 80 s each on one H200.", "saddles from proposed paths, in r²SCAN at the searches' cutoff, in our DFT code, 2 runs (113 atoms): 135 to 345 s each on one H100.", "single points in HSE06, then DD-PBE0, with the search for lower states, in our DFT code, 5 runs (113 atoms): 21 to 39 s each on one H200."]}